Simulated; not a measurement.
{"formula": "CdH2SeBr2", "space_group": "Cmc2_1", "property": "orbital make-up of the electronic states", "method": {"name": "r²SCAN+rVV10, with Löwdin's projections of the states", "program": "our DFT code", "known_error": "In our tests on 61 crystals, our DFT code and VASP agreed within 0.05 eV on a centre and 1 point on a share nine times in ten, but another choice of orbitals often changes a share by 10 to 60% of itself, and typically moves a centre by 0.1 eV, or by 0.3 for an early metal's d and 0.7 for a metal's p."}, "notes": ["Our DFT code projects the states on free atoms' orbitals, made orthogonal by Löwdin's method, and our own script averages over energy, so counts and shares are approximate.", "A shell's centre is the mean energy of the middle 80% of its filled states, over all its element's atoms, and its marks are the means around their 10% and 90% points. Its count includes its share of the bonds, so a formally empty shell has one too.", "In our tests against measurement (in arXiv:1505.05245 and arXiv:2007.11150), r²SCAN put the d states of Zn and Cd 1.6 to 3.2 eV too high.", "Energies are from the valence-band top, and states are counted down to −12 eV, or −17 for Cd 4d, Se 4p and Br 4p. A shell may have gaps between its marks, so its centre is a mean and needn't be a level. Weight in a distant band can pull a mark far out, and the centre too.", "The shares of the highest filled and the lowest empty state are means over any states that are degenerate with them. Those within 0.3 eV can differ, since a flatter band nearby can outweigh that state.", "These states are calculated without spin–orbit coupling, which would split Br 4p and Se 4p.", "The remaining notes are on the crystal's structure and ground state.", "The gap in r²SCAN+rVV10 is typically 20 to 30% too narrow, by our tests."], "caution": "Some of these results are doubtful; see the notes after them.", "structure": {"cell": {"a": 10.948, "b": 7.44, "c": 6.642}, "sites": [["Cd", "4a", 0, 0.098, 0], ["H", "8b", 0.0964, 0.3128, 0.3813], ["Se", "4a", 0, 0.3881, 0.25], ["Br", "8b", 0.1656, 0.1218, 0.6973]], "relaxed_in": "r²SCAN+rVV10", "starting_structure": "a calculated one from the Alexandria database"}, "values": {"filled_shells": {"Cd 4d": {"electrons_per_atom": 10.0, "centre_eV": -7.25, "lower_mark_eV": -7.4, "upper_mark_eV": -7.1}, "H 1s": {"electrons_per_atom": 0.6, "centre_eV": -4.67, "lower_mark_eV": -5.1, "upper_mark_eV": -3.2}, "Se 4p": {"electrons_per_atom": 4.3, "centre_eV": -3.01, "lower_mark_eV": null, "upper_mark_eV": -0.6}, "Br 4p": {"electrons_per_atom": 5.6, "centre_eV": -1.17, "lower_mark_eV": -3.0, "upper_mark_eV": -0.2}}, "shares_within_0.3_eV_of_the_valence_band_top_percent": {"Br 4p": 92, "Se 4p": 5, "Cd 4d": 2, "the rest": 1}, "shares_within_0.3_eV_of_the_conduction_band_bottom_percent": {"Br 4p": 16, "Se 4p": 9, "H 1s": 8, "the rest": 67}, "shares_of_the_highest_filled_state_percent": {"Br 4p": 94, "Cd 4d": 2, "Se 4p": 2}, "shares_of_the_lowest_empty_state_percent": {"Br 4p": 14, "H 1s": 9, "Se 4p": 9, "the rest": 68}}, "ground_state": {"method": "r²SCAN+rVV10", "program": "our DFT code", "energy_above_hull_meV_per_atom": 35, "magnetic_order": "none"}, "notes_on_the_results": {"notes": ["Part of Se 4p lies far down, among the s bands, which pull its lower mark down to −5.1 eV, so that isn't given as a value.", "The rest of the states lies in shells that aren't named, such as most elements' outer s, or in no orbital, as between the atoms. At the conduction-band bottom it is so large that the named shells are a poor description. Most metals' empty p shells aren't projected on, so their neighbours' counts and shares take in part of that weight."]}, "run_times": {"this_property": ["Our DFT code, r²SCAN+rVV10 single point with density of states (12 atoms, 4×4×4 k-mesh, 9×9×9 k-mesh for the density of states): 37 s on 16 vCPUs (Intel Xeon)."]}}